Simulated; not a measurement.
{"formula": "FeF4", "space_group": "P2_12_12_1", "property": "refractive index and optical absorption", "method": {"name": "r²SCAN+U by independent particles, moved to HSE06's gap, without excitons, local fields, phonons or spin–orbit coupling", "program": "dft", "known_error": "We have no test on magnets, and in our tests on 54 other crystals with direct gaps over 1.2 eV, it missed the refractive index measured below the gap by 3% on average."}, "notes": ["In a magnet one shift for all transitions is crude, and those within an ion's own shell, which colour many such crystals, are missing.", "The onsets share the error of HSE06's gap. In our tests on 44 magnetic insulators of 3d metals, HSE06 missed the measured gap, mostly an edge of absorption, by 0.7 eV on average, and was usually too wide.", "The remaining notes are on the crystal's structure and ground state.", "In our tests on five chlorides and bromides, the gap in r²SCAN with a U was up to 1.5 eV too narrow. We have tested no fluoride, whose gap may be several eV too narrow.", "r²SCAN+U can choose the wrong magnetic order, or give one to a crystal that really has none."], "caution": "The crystal's structure or ground state is in some doubt; see the notes after the results.", "values": {"refractive_index_at_long_wavelengths": 1.87, "electronic_permittivity": 3.5, "refractive_index_at_589_nm": 1.98, "refractive_index_at_589_nm_by_polarisation": {"along a": 2.0, "along b": 1.99, "along c": 1.96}, "birefringence_at_long_wavelengths": 0.042, "birefringence_at_589_nm": 0.041, "abbe_number": 9.5, "onset_of_direct_absorption_at_1_per_μm_eV": 3.19, "onset_above_band_gap_eV": 0.04, "onset_of_direct_absorption_at_10_per_μm_eV": 3.53, "direct_absorption_at_589_nm_per_μm": 0, "efficiency_of_an_ideal_solar_cell_0.5_μm_thick_by_direct_absorption_percent": 2.8}, "structure": {"cell": {"a": 5.037, "b": 5.341, "c": 9.136}, "sites": [["Fe", "4a", 0.1577, 0.1281, 0.1305], ["F", "4a", 0.0672, 0.8835, 0.7406], ["F", "4a", 0.049, 0.4129, 0.2239], ["F", "4a", 0.1411, 0.6551, 0.4829], ["F", "4a", 0.2504, 0.1363, 0.5371]], "relaxed_in": "r²SCAN+U (U = 2.5 eV on Fe)", "starting_structure": "a calculated one from the Open Quantum Materials Database"}, "ground_state": {"method": "r²SCAN+U", "program": "dft", "energy_above_hull_meV_per_atom": 39, "magnetic_order": "ferromagnetic"}, "notes_on_the_results": {"notes": ["Every transition is moved up by 1.47 eV, which makes the least direct gap 3.17 eV, as in HSE06. The band gap in HSE06 is 3.15 eV, and without phonons nothing is absorbed between the two.", "The transition across r²SCAN+U's least direct gap, at Γ, is weak: its Kane energy 2|p|²/m is 0.30 eV, as a mean over polarisations (0.00 along a, 0.00 along b and 0.89 along c). The first transition at that point whose mean Kane energy is 1 eV or more lies 2.14 eV higher.", "Some polarisation reaches 1 per μm at 3.17 eV, and at 3.35 eV all of them do, a spread of 0.18 eV. By axis, it is first reached at 3.32 eV along a, 3.35 eV along b and 3.17 eV along c.", "Up to 10 eV, the mean ε₂, smoothed by 0.1 eV, has 5 peaks, of which the lowest in energy and the most prominent are 5.2 at 3.8 eV, 5.8 at 5.6 eV, 4.1 at 6.5 eV and 1.9 at 8.2 eV.", "Sunlight (AM1.5G) offers 1.2 mA/cm² above the band gap of 3.15 eV, of which a film 500 nm thick on a mirror, with no reflection at its front, absorbs 1.1. With only the radiative loss of a perfect absorber with that gap, a film's efficiency would be 2.8%.", "The remaining notes are on the crystal's structure and ground state.", "The crystal's relaxation moved far from the starting structure.", "Another structure of this formula, one built by analogy with a form of RuF₄, in space group P2_1/c, lies 9 meV per atom below the crystal."]}, "run_times": {"this_property": ["HSE06 single point with band energies (20 atoms, 32 k-points, bands at 2 k-points, spin-polarised): 35 s on 16 vCPUs (AMD EPYC).", "r²SCAN+U single point with independent-particle optics (20 atoms, 160 k-points, 172 bands, k·p interpolation between the k-points, spin-polarised): 95 s on 16 vCPUs (Intel Xeon).", "r²SCAN+U single point with independent-particle optics (20 atoms, 160 k-points, 1 k-point for the optics, 48 empty bands, spin-polarised): 60 s on 16 vCPUs (AMD EPYC).", "Together these used 51 vCPU-minutes."]}}